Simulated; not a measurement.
{"formula": "Ru2VGe", "space_group": "Fm-3m", "property": "relaxed structure and ground state", "method": {"name": "r²SCAN+D4", "program": "dft", "in_general": "The crystal is relaxed with density functional theory in a plane-wave PAW code, using r²SCAN+D4, with spin. That is r²SCAN, a meta-GGA functional, with the D4 correction for dispersion forces. DFT starts from a learned potential's guess (PET-MAD or PET-OMat) where that lies near the starting structure, and from the starting structure too where the guess goes far. A few collinear magnetic orders are tried wherever a moment survives, and the relaxation keeps the starting symmetry unless such an order lowers it. All this is at 0 K, for perfectly ordered crystals, without zero-point energy, spin–orbit coupling or a Hubbard U. D4 adds an attraction between pairs of atoms, whose strength goes by their elements, their numbers of neighbours and their estimated charges, and a term for triples. For many elements the pairs' strength can change abruptly with the number of neighbours, which put steps of up to 40 meV per atom in the energies of their measured crystals as we scaled the cells. Such steps turned up with Be, Na, Mg, K, Ca, Cr, Mn, Fe, Co, Ni, Rb, Sr, Tc, Ru, Pd, In, Sn, Cs, Ba, Eu, Re, Os, Tl and Pb, though seldom with some of them. Smaller ones, of up to about 7 meV per atom, also turned up with some of the other elements, most often Mo and W.", "caveats": ["In our tests, without D4, r²SCAN made most magnetic metals' net moments too large, a few by over half. A weak moment can be several times too large, and even a large one may not be real."]}, "notes": ["In our tests, without D4, r²SCAN made most magnetic metals' net moments too large, a few by over half. A weak moment can be several times too large, and even a large one may not be real.", "The dispersion term of r²SCAN+D4 can change abruptly with an atom's number of neighbours. As we scaled measured crystals' cells, this put steps of up to 19 meV per atom in the energies of some with Ru. We didn't check this crystal or its elements' references for such a step. One could make its cell and energy wrong."], "caution": "Some of these results are doubtful; see the notes after them.", "values": {"volume_Å3_per_atom": 13.3, "density_g_per_cm3": 10.17, "formation_energy_eV_per_atom": -0.435, "band_gap_eV": 0.0, "magnetic_order": "ferromagnetic", "net_spin_moment_μB_per_formula_unit": 1.0, "largest_atomic_spin_moment_μB": 1.04}, "structure": {"cell": {"a": 5.97}, "sites": [["Ru", "8c", 0.25, 0.25, 0.25], ["V", "4a", 0, 0, 0], ["Ge", "4b", 0.5, 0.5, 0.5]], "relaxed_in": "r²SCAN+D4", "starting_structure": "a calculated one from the Materials Project", "before_relaxation": {"space_group": "Fm-3m", "cell": {"a": 5.99}, "sites": [["Ru", "8c", 0.25, 0.25, 0.25], ["V", "4a", 0, 0, 0], ["Ge", "4b", 0.5, 0.5, 0.5]]}}, "notes_on_the_results": {"notes": ["Relaxed Ru₂VGe: space group Fm-3m, 4 atoms in the primitive cell, 13.30 Å³ per atom, 10.17 g/cm³", "Neighbours: Ru has 4 V at 2.59 Å, 4 Ge at 2.59 Å and 6 Ru at 2.99 Å. V has 8 Ru at 2.59 Å and 6 Ge at 2.99 Å. Ge has 8 Ru at 2.59 Å and 6 V at 2.99 Å.", "Formation energy: −0.435 eV per atom, from hcp Ru (space group P6_3/mmc), bcc V (space group Im-3m) and Ge (space group Fd-3m).", "Magnetism: undecided, since the lowest states are too close to rank with confidence. One has opposed spins and no net moment, and the results here are for another, which is ferromagnetic, with a net moment of 1.00 μB per formula unit (μ₀M = 0.220 T). The moments within atomic spheres, whose radii are about 0.4 of each atom's shortest bond and so grow with it, are Ru −0.08, V 1.04 μB.", "This is the lowest state found from six collinear starts. On the structure relaxed from parallel spins, rougher runs with fewer k-points give the states these energies in meV per V, by the share of V–V pairs that are opposed: parallel, 0; 2/3 at 4.22 Å and none at 5.97 Å, +5.5; 1/3 at 4.22 Å and 1/3 at 5.97 Å, +17.1; 2/3 at 4.22 Å and 1/3 at 5.97 Å, +17.1. With each relaxed and with the full k-points, the best other state lies 3.8 meV per V higher. The list leaves out further states, from +46 up.", "Band gap (r²SCAN+D4): none, so it is a metal. The density of states at the Fermi level, averaged over about 0.1 eV, is 0.65 per eV per atom. Its spin polarisation is 98%, in favour of the majority spin. It isn't a half-metal: the minority spin has a gap of 0.31 eV, but the Fermi level lies 0.13 eV below it."]}, "run_times": {"this_calculation": ["The learned potential PET-OMat, first guess at the structure, which DFT may not use (4 atoms): 8 s on 4 vCPUs (Intel Xeon).", "r²SCAN+D4 single point, 8 runs: from 4 s (4 atoms, 6×6×6 k-mesh, spin-polarised) to 20 s (16 atoms, 216 k-points, spin-polarised, light settings) on 4 vCPUs (AMD EPYC), summing to 77 s.", "r²SCAN+D4 single point (8 atoms, 2,048 k-points, spin-polarised): 36 s on 16 vCPUs (Intel Xeon).", "r²SCAN+D4 relaxation (4 atoms, 9×9×9 k-mesh, spin-polarised, 5 steps): 6 s on 4 vCPUs (AMD EPYC).", "r²SCAN+D4 relaxation, 2 runs (spin-polarised): 7 s (4 atoms, 16×16×16 k-mesh, 3 steps) and 23 s (8 atoms, 2,048 k-points, 4 steps) on 16 vCPUs.", "r²SCAN+D4 single point with band energies, 2 runs (4 atoms, 16×16×16 k-mesh, spin-polarised): 8 s (bands at 5 k-points) and 10 s (bands at 145 k-points) on 4 vCPUs (AMD EPYC).", "Together these used 25 vCPU-minutes."]}}